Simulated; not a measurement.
{"formula": "NaY(BH4)4", "space_group": "Cmcm", "property": "large polarons", "method": {"name": "r²SCAN, by Fröhlich's model and Feynman's solution of it, from the band masses, the Born charges and the vibrations at Γ", "program": "dft", "known_error": "In our tests on six simple semiconductors and halides, the electrons' coupling lay within 20% of the value that follows from measurements in five (listed by Devreese, arXiv:cond-mat/0004497) and was half of it in CuCl (whose measured phonon we took from memory), and holes, edges of d or f bands and compounds of Pb, Bi or Po weren't tested."}, "notes": ["Masses are in electron masses, at the polar phonons' energy from each band edge, and α is the Fröhlich coupling. The model leaves out short-range forces, which can trap a carrier whatever its α.", "Here k is in the reciprocal vectors of the cell that is given.", "The remaining notes are on the crystal's structure and ground state.", "The gap in r²SCAN is typically 20 to 30% too narrow, by our tests."], "caution": "Some of these results are doubtful; see the notes after them.", "values": {"electron_frohlich_coupling": null, "electron_polaron_binding_meV": null, "electron_polaron_mass_m_e": null, "hole_frohlich_coupling": null, "hole_polaron_binding_meV": null, "hole_polaron_mass_m_e": null, "mean_longitudinal_polar_phonon_meV": null}, "structure": {"cell": {"a": 8.393, "b": 12.166, "c": 9.037}, "sites": [["Na", "4a", 0, 0, 0], ["Y", "4c", 0, 0.3496, 0.25], ["B", "8f", 0, 0.2316, 0.0286], ["B", "8g", 0.2424, 0.466, 0.25], ["H", "8f", 0, 0.1766, 0.5813], ["H", "8f", 0, 0.3296, 0.5046], ["H", "8g", 0.1374, 0.0197, 0.25], ["H", "8g", 0.2284, 0.867, 0.25], ["H", "16h", 0.1184, 0.2151, 0.1066], ["H", "16h", 0.1601, 0.4858, 0.1405]], "relaxed_in": "r²SCAN", "starting_structure": "a calculated one from the Materials Project"}, "ground_state": {"method": "r²SCAN", "program": "dft", "energy_above_hull_meV_per_atom": 15, "magnetic_order": "none"}, "notes_on_the_results": {"notes": ["A vibration at Γ is imaginary, at 140i cm⁻¹, so the crystal would distort. That vibration's kinetic energy is 92% H.", "ε∞ is 2.38. What follows is for the undistorted crystal, and leaves out any vibration that stays imaginary with the long wave's own field. By the others, 1/ε∞ − 1/ε₀, as a mean over directions, is 0.284. The longitudinal polar modes that screen most lie between 9 and 57 meV. One mean stands for them only roughly. Of all this, only ε∞ counts as a value.", "Electrons, at a point near k = (0, 1, 0.17): the conductivity mass is 1.3, and α uses ⟨√m⟩² = 1.4. Summed over the polar modes, α is 9.42, and with a mean phonon of 21 meV the length √(ħ/2mω) is 11.1 Å. The polaron is bound by 264 meV, and its mass is 210. With the band's anisotropy, the coupling is taken to add to the polaron's mass as α = 10.77 would in a round band. By direction and band, the masses run from about 0.92 to 4.7 or more, so one mass stands for them only roughly. The polaron's binding and mass are unsure, since so strongly coupled a carrier may well trap itself and hop, which a large polaron's model doesn't describe. None of these numbers for the electrons counts as a value, since the crystal would distort.", "Holes, at a point near k = (0.46, 0.08, 0.46): the conductivity mass is 3.7, and α uses ⟨√m⟩² = 4.5, over 2 bands. Summed over the polar modes, α is 15.68, and with a mean phonon of 22 meV the length √(ħ/2mω) is 6.2 Å. The polaron is bound by 644 meV, and its mass is 21000. With the band's anisotropy, the coupling is taken to add to the polaron's mass as α = 23.60 would in a round band. The bands' mixing, which is left out, would make the polaron heavier. By direction and band, the masses run from about 1.7 to 36 or more, so one mass stands for them only roughly. The polaron's binding and mass are unsure, since so strongly coupled a carrier may well trap itself and hop, which a large polaron's model doesn't describe. None of these numbers for the holes counts as a value, since the crystal would distort, and since in r²SCAN another valley at the zone-boundary point k = (0, 1, 0), or a flat stretch of the band, lies within 0.05 eV of their edge, and the model leaves that out."]}, "run_times": {"this_property": ["r²SCAN DFPT Γ-point phonons, permittivity and Born charges with their ground state (44 atoms, 3×3×3 k-mesh, further k-points of its own for the field's response): 36 s on 16 vCPUs (AMD EPYC).", "r²SCAN single point with band energies, 4 runs (44 atoms, 3×3×3 k-mesh): from 5 s (bands at 4 k-points) to 32 s (bands at 393 k-points) on 16 vCPUs, summing to 57 s.", "r²SCAN single point with band energies, 2 runs (44 atoms, 3×3×3 k-mesh, bands at 1 k-point): 10 to 20 s each on 4 vCPUs (Intel Xeon).", "Together these used 27 vCPU-minutes."]}}